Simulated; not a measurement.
{"formula": "K4Re2OCl10", "space_group": "I4/mmm", "property": "infrared spectrum", "method": {"name": "r²SCAN+rVV10, from the harmonic vibrations at Γ and the Born charges, with those charges from Berry phases, and with the electronic permittivity in HSE06", "program": "dft", "known_error": "In our tests of r²SCAN on 200 measured infrared and Raman lines of 41 crystals, half of the frequencies were within 1.6% and nine in ten within 7%, soft ones worst, but no intensity was compared with a measurement; none of those tests was on a magnet."}, "notes": ["Only a few kinds of bond are examined in naming a mode's motion, so it may also stretch others.", "The magnetic order has less symmetry than the atoms, and the modes are averaged over its domains, so any splitting that it causes is left out.", "The lines are at their harmonic, transverse frequencies. Stability away from Γ wasn't calculated. Intensities are areas, averaged over directions and for a mole of the formula as it's written. A relative one has the largest as 100, and is null where symmetry forbids the line. Brackets give the direction of the field that is absorbed. Only the main shares of the kinetic energy are given.", "The values leave out spin–orbit coupling.", "The remaining notes are on the crystal's structure and ground state.", "Without a U, the gap in r²SCAN+rVV10 of a compound with moments on an open d shell can be several times too narrow.", "With spin–orbit coupling a gap in r²SCAN+rVV10 is usually too narrow, so it needn't be nearer the real one than the gap without.", "The magnetic orders were compared without spin–orbit coupling, which is strong on Re, and can change which is lowest.", "r²SCAN+rVV10 can choose the wrong magnetic order, or give one to a crystal that really has none."], "caution": "Some of these results are doubtful; see the notes after them.", "structure": {"cell": {"a": 6.945, "c": 17.648}, "sites": [["K", "4c", 0, 0.5, 0], ["K", "4d", 0, 0.5, 0.25], ["Re", "4e", 0, 0, 0.1063], ["O", "2a", 0, 0, 0], ["Cl", "4e", 0, 0, 0.2422], ["Cl", "16m", 0.2424, 0.2424, 0.112]], "relaxed_in": "r²SCAN+rVV10", "starting_structure": "a calculated one from the Materials Project"}, "values": {"infrared_active_lines": 14, "strongest_line_cm-1": 303, "its_intensity_km_per_mol": 633, "total_intensity_km_per_mol": 1857, "highest_polar_longitudinal_frequency_cm-1": 874, "lines": [{"frequency_cm-1": 45, "symmetry": "Eg", "relative_intensity": null, "raman_active": true, "kinetic_energy": "Cl 70%, Re 30%"}, {"frequency_cm-1": 58, "symmetry": "Eu (⊥ c)", "relative_intensity": 19, "raman_active": false, "kinetic_energy": "K 82%"}, {"frequency_cm-1": 69, "symmetry": "Eu (⊥ c)", "relative_intensity": 4, "raman_active": false, "kinetic_energy": "Cl 57%, K 41%"}, {"frequency_cm-1": 69, "symmetry": "Eg", "relative_intensity": null, "raman_active": true, "kinetic_energy": "K 93%"}, {"frequency_cm-1": 75, "symmetry": "A1u", "relative_intensity": null, "raman_active": false, "kinetic_energy": "Cl 100%"}, {"frequency_cm-1": 78, "symmetry": "B1g", "relative_intensity": null, "raman_active": true, "kinetic_energy": "K 100%"}, {"frequency_cm-1": 78, "symmetry": "A2g", "relative_intensity": null, "raman_active": false, "kinetic_energy": "Cl 100%"}, {"frequency_cm-1": 87, "symmetry": "A2u (∥ c)", "relative_intensity": 21, "raman_active": false, "kinetic_energy": "K 85%"}, {"frequency_cm-1": 91, "symmetry": "Eg", "relative_intensity": null, "raman_active": true, "kinetic_energy": "Cl 69%, Re 25%"}, {"frequency_cm-1": 95, "symmetry": "Eu (⊥ c)", "relative_intensity": 7, "raman_active": false, "kinetic_energy": "K 65%, Cl 19%"}, {"frequency_cm-1": 115, "symmetry": "B2u", "relative_intensity": null, "raman_active": false, "kinetic_energy": "K 82%, Cl 18%"}, {"frequency_cm-1": 123, "symmetry": "Eu (⊥ c)", "relative_intensity": 11, "raman_active": false, "kinetic_energy": "K 56%, Cl 41%"}, {"frequency_cm-1": 135, "symmetry": "B1u", "relative_intensity": null, "raman_active": false, "kinetic_energy": "Cl 100%"}, {"frequency_cm-1": 138, "symmetry": "A2u (∥ c)", "relative_intensity": 0, "raman_active": false, "kinetic_energy": "K 72%, Re 16%"}, {"frequency_cm-1": 138, "symmetry": "A1g", "relative_intensity": null, "raman_active": true, "kinetic_energy": "Cl 78%, Re 22%"}, {"frequency_cm-1": 148, "symmetry": "B2g", "relative_intensity": null, "raman_active": true, "kinetic_energy": "Cl 100%"}, {"frequency_cm-1": 156, "symmetry": "Eg", "relative_intensity": null, "raman_active": true, "kinetic_energy": "Cl 93%"}, {"frequency_cm-1": 163, "symmetry": "Eu (⊥ c)", "relative_intensity": 21, "raman_active": false, "kinetic_energy": "Cl 73%, K 27%"}, {"frequency_cm-1": 174, "symmetry": "Eg", "relative_intensity": null, "raman_active": true, "kinetic_energy": "Cl 88%"}, {"frequency_cm-1": 180, "symmetry": "Eu (⊥ c)", "relative_intensity": 17, "raman_active": false, "kinetic_energy": "Cl 78%"}, {"frequency_cm-1": 181, "symmetry": "A2u (∥ c)", "relative_intensity": 14, "raman_active": false, "kinetic_energy": "Cl 58%, K 26%, Re 16%"}, {"frequency_cm-1": 186, "symmetry": "B1g", "relative_intensity": null, "raman_active": true, "kinetic_energy": "Cl 100%"}, {"frequency_cm-1": 194, "symmetry": "B2u", "relative_intensity": null, "raman_active": false, "kinetic_energy": "Cl 82%, K 18%"}, {"frequency_cm-1": 216, "symmetry": "A1g", "relative_intensity": null, "raman_active": true, "kinetic_energy": "Re 58%, Cl 42%", "motion": "stretches Re–O symmetrically"}, {"frequency_cm-1": 282, "symmetry": "B1u", "relative_intensity": null, "raman_active": false, "kinetic_energy": "Cl 100%", "motion": "stretches Re–Cl"}, {"frequency_cm-1": 285, "symmetry": "B2g", "relative_intensity": null, "raman_active": true, "kinetic_energy": "Cl 100%", "motion": "stretches Re–Cl"}, {"frequency_cm-1": 292, "symmetry": "A1g", "relative_intensity": null, "raman_active": true, "kinetic_energy": "Cl 85%", "motion": "stretches Re–Cl"}, {"frequency_cm-1": 294, "symmetry": "A2u (∥ c)", "relative_intensity": 42, "raman_active": false, "kinetic_energy": "Cl 89%", "motion": "stretches Re–Cl"}, {"frequency_cm-1": 296, "symmetry": "Eg", "relative_intensity": null, "raman_active": true, "kinetic_energy": "Cl 77%, Re 22%", "motion": "stretches Re–Cl"}, {"frequency_cm-1": 303, "symmetry": "Eu (⊥ c)", "relative_intensity": 100, "raman_active": false, "kinetic_energy": "Cl 77%, Re 22%", "motion": "stretches Re–Cl"}, {"frequency_cm-1": 323, "symmetry": "A2u (∥ c)", "relative_intensity": 12, "raman_active": false, "kinetic_energy": "Cl 98%", "motion": "stretches Re–Cl"}, {"frequency_cm-1": 341, "symmetry": "A1g", "relative_intensity": null, "raman_active": true, "kinetic_energy": "Cl 95%", "motion": "stretches Re–Cl"}, {"frequency_cm-1": 380, "symmetry": "Eu (⊥ c)", "relative_intensity": 11, "raman_active": false, "kinetic_energy": "O 91%", "motion": "bends Re₂O groups"}, {"frequency_cm-1": 872, "symmetry": "A2u (∥ c)", "relative_intensity": 14, "raman_active": false, "kinetic_energy": "O 97%", "motion": "stretches Re–O antisymmetrically"}]}, "ground_state": {"method": "r²SCAN+rVV10", "program": "dft", "energy_above_hull_meV_per_atom": 16, "magnetic_order": "antiferromagnetic"}, "notes_on_the_results": {"notes": ["The field's k-mesh was a little too coarse. So HSE06's response is corrected by half of the change that PBEsol+U shows from that mesh to a converged one, since HSE06's electronic permittivity changed by about that share in our tests. Uncorrected, the mean electronic permittivity is 3.16. In our tests HSE06's electronic permittivity was 5% below the measured one in MnO, and 7 to 25% below PBEsol+U's in four oxides.", "By symmetry, the optical modes are 4A1g + 2B1g + 2B2g + 6Eg, seen in Raman spectra alone; 6A2u + 8Eu, seen in infrared spectra alone; and A1u + A2g + 2B1u + 2B2u, seen in neither.", "The Born charges, as means over directions and each element's atoms, are 1.19 for K, 2.80 for Re, −0.74 for O and −0.96 for Cl. A line's dipole needn't follow from the mean Born charges, since their principal values run from 0.70 to 1.57 for K, from −1.17 to −0.52 for O and from −2.26 to −0.48 for Cl.", "The remaining notes are on the crystal's structure and ground state.", "The ground state's band edges weren't searched for again with spin–orbit coupling, so its gap with that may be too wide."]}, "run_times": {"this_property": ["r²SCAN+rVV10 finite-difference Γ-point phonons with their ground state (34 atoms, 3×3×3 k-mesh, spin-polarised): 2.8 h on 16 vCPUs (AMD EPYC).", "r²SCAN+rVV10 single point with Berry-phase polarisation, 15 runs (34 atoms, 3×3×3 k-mesh, spin-polarised): 2.1 to 12 min each on 16 vCPUs, summing to 83 min.", "r²SCAN+rVV10 single point with Berry-phase polarisation, 6 runs (34 atoms, 3×3×3 k-mesh, spin-polarised): 19 to 26 s each on one H100 GPU, summing to 2.4 min.", "HSE06 single point (34 atoms, 6 k-points, spin-polarised): 70 s on 16 vCPUs (Intel Xeon).", "HSE06 DFPT permittivity and Born charges with their ground state (34 atoms, 6 k-points, spin-polarised): 26 min on 32 vCPUs (AMD EPYC).", "PBEsol+U single point (34 atoms, 3×3×3 k-mesh, spin-polarised): 18 s on 16 vCPUs (Intel Xeon).", "PBEsol+U single point (34 atoms, 60 k-points, spin-polarised): 70 s on 4 vCPUs (Intel Xeon 6975P-C).", "PBEsol+U single point with band energies, 2 runs (34 atoms, 60 k-points, spin-polarised): 82 s (bands at 21 k-points) and 94 s (bands at 40 k-points) on 4 vCPUs (AMD EPYC 9R45).", "PBEsol+U DFPT permittivity and Born charges with their ground state (34 atoms, 6 k-points, spin-polarised): 6.5 min on 4 vCPUs (AMD EPYC 9R45).", "PBEsol+U DFPT permittivity and Born charges with their ground state (34 atoms, 3×3×3 k-mesh, 4×4×4 k-mesh for the field's response in a reduced basis, spin-polarised): 6.4 min on 32 vCPUs (Intel Xeon).", "Together these used 85 vCPU-hours and 2.4 min of an H100."]}}